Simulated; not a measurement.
{"formula": "KCuFe(PO4)2", "space_group": "P2_1/c", "property": "magnetic ordering temperature, exchange couplings and magnons", "method": {"name": "r²SCAN+U (U = 3 eV on Cu and 2.5 eV on Fe) fit to collinear orders' energies, with a classical Monte Carlo", "program": "The DFT code and UppASD 6.0.2", "known_error": "On oxides and fluorides with a U it was mostly too low, and came within a quarter of the measured ordering temperature for 7 of 9 in our first test but only 1 of 11 in a second, where it gave 0.1 to 2 times the measured one, and it was far too high for a ferromagnetic iodide."}, "notes": ["The couplings are from the energies of collinear orders, with the relaxed crystal held. 23 runs were made, in cells of up to 104 atoms. The k-meshes have 12 to 20 points.", "The magnons are from linear spin-wave theory without anisotropy.", "Without a U, this fit gave KCuF₃ five times its measured temperature, so with spins on Cu its temperatures may be far too high.", "The Curie–Weiss temperature is much rougher than an ordering temperature, and can have the wrong sign where couplings compete.", "A coupling's neighbours are the number of such pairs that an atom of its first site has, on average.", "With a U the couplings and magnons may still be too strong. Classical spins order too low, which can hide that in the temperature.", "The remaining notes are on the crystal's structure and ground state.", "In our tests on ten oxides and oxychlorides of divalent Cu, the gap in r²SCAN with a U missed measured ones by 0.4 eV on average, and was from 1.0 too narrow to 0.4 too wide.", "r²SCAN+U can choose the wrong magnetic order, or give one to a crystal that really has none.", "Where Cu is beyond divalent, the gap and the moments can be false: r²SCAN with a U gave both to LaCuO₃, whose films are paramagnetic metals (Wang et al., arXiv:2504.07369, 2025)."], "structure": {"cell": {"a": 7.986, "b": 9.949, "c": 9.1, "beta": 116.27}, "sites": [["K", "4e", 0.1567, 0.1364, 0.0744], ["Cu", "4e", 0.4226, 0.1205, 0.5524], ["Fe", "4e", 0.2289, 0.6255, 0.2432], ["P", "4e", 0.1198, 0.5869, 0.8503], ["P", "4e", 0.4864, 0.1589, 0.8578], ["O", "4e", 0.0309, 0.5141, 0.2544], ["O", "4e", 0.0995, 0.7072, 0.7391], ["O", "4e", 0.1017, 0.6304, 0.0034], ["O", "4e", 0.3138, 0.5218, 0.8969], ["O", "4e", 0.3424, 0.235, 0.8932], ["O", "4e", 0.3447, 0.6145, 0.4892], ["O", "4e", 0.3908, 0.0368, 0.742], ["O", "4e", 0.459, 0.7464, 0.7585]], "relaxed_in": "r²SCAN+U (U = 3 eV on Cu and 2.5 eV on Fe)", "starting_structure": "a measured one from the Crystallography Open Database"}, "values": {"neel_temperature_K": 33, "mean_field_temperature_K": 70, "curie_weiss_temperature_K": -89, "model_keeps_the_order": true, "magnon_bandwidth_meV": 28, "fastest_magnon_speed_km_per_s": 4.0, "slowest_magnon_speed_km_per_s": 1.3, "mean_spins_with_what_they_induce_μB": {"Cu": 1.0, "Fe": 5.0}, "chief_couplings": [{"pair": "Cu–Cu", "distance_Å": 3.04, "neighbours": 1, "spins": "opposed", "J_meV": -0.2}, {"pair": "Cu–Cu", "distance_Å": 5.23, "neighbours": 2, "spins": "opposed", "J_meV": -0.9}, {"pair": "Cu–Fe", "distance_Å": 3.61, "neighbours": 1, "spins": "opposed", "J_meV": -4.8}, {"pair": "Cu–Fe", "distance_Å": 3.71, "neighbours": 1, "spins": "opposed", "J_meV": -8.9}, {"pair": "Cu–Fe", "distance_Å": 5.54, "neighbours": 1, "spins": "parallel", "J_meV": -1.1}, {"pair": "Cu–Fe", "distance_Å": 5.63, "neighbours": 1, "spins": "parallel", "J_meV": -0.38}, {"pair": "Cu–Fe", "distance_Å": 5.75, "neighbours": 1, "spins": "parallel", "J_meV": -0.06}, {"pair": "Fe–Fe", "distance_Å": 4.99, "neighbours": 1, "spins": "parallel", "J_meV": -1.2}, {"pair": "Fe–Fe", "distance_Å": 5.18, "neighbours": 2, "spins": "opposed", "J_meV": -1.5}, {"pair": "Fe–Fe", "distance_Å": 5.38, "neighbours": 1, "spins": "opposed", "J_meV": -1.5}, {"pair": "Fe–Fe", "distance_Å": 6.21, "neighbours": 2, "spins": "opposed", "J_meV": -4.4}, {"pair": "Fe–Fe", "distance_Å": 6.56, "neighbours": 2, "spins": "parallel", "J_meV": -1.6}]}, "ground_state": {"method": "r²SCAN+U", "program": "dft", "energy_above_hull_meV_per_atom": 0, "magnetic_order": "antiferromagnetic"}, "notes_on_the_results": {"notes": ["They are fitted to E = −Σ J e·e over pairs of unit vectors, so a positive J favours parallel spins. There are 16 couplings, out to 6.6 Å, which take in those of longer bonds. Of the couplings, 4 are too small to tell from none, and taken as none. The fit misses the energies by 0.04 meV per spin, where those energies span 21 meV per spin.", "All of one atom's couplings add up to: Cu +14.2, Fe +21.1 meV. In such a sum each counts as positive where it favours this order. In the model, parallel spins lie 21 meV per spin above this order, with the structure held.", "In the model this order is stable against every small turn, so no spiral, canting or other order lies lower.", "With the same couplings, quantum spins that all had one S would have mean-field and Curie–Weiss temperatures (S + 1)/S times as large as these classical ones. But the model's moments differ in size, and if the real spins do too, no such factor holds."]}, "run_times": {"this_property": ["r²SCAN+U single point, 23 runs (spin-polarised): from 21 s (52 atoms, 20 k-points) to 64 s (104 atoms, 12 k-points) on 16 vCPUs (AMD EPYC), summing to 16 min.", "UppASD, classical Heisenberg Monte Carlo temperature scan with the model's ground state and spin waves (16 spins and 84 couplings per cell, supercells of some thousands of spins): 28 s on 16 vCPUs (AMD EPYC).", "Together these used 4.4 vCPU-hours."]}}